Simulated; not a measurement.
{"formula": "Cs3Nb2I9", "space_group": "P6_3/mmc", "property": "band gap and magnetic moments under pressure", "method": {"name": "r²SCAN+rVV10, from cells of slightly less and more volume with the shape and atoms relaxed, at 0 K", "program": "dft", "known_error": "In our tests of r²SCAN on nine mostly stiff crystals without moments, the gap's dE/d ln V was on average 1.0 eV from the measured one and its dE/dP 7 meV per GPa, though a soft crystal's error per GPa can be many times that, and those tests say nothing of a magnet's slopes."}, "notes": ["The slopes leave out spin–orbit coupling, which can change them.", "The remaining notes are on the crystal's structure and ground state.", "Without a U, the gap in r²SCAN+rVV10 of a compound with moments on an open d shell can be several times too narrow.", "r²SCAN+rVV10 can choose the wrong magnetic order, or give one to a crystal that really has none."], "caution": "Some of these results are doubtful; see the notes after them.", "values": {"gap_slope_with_pressure_meV_per_GPa": -37.2, "gap_slope_with_log_volume_eV": 0.54, "least_direct_gap_slope_with_log_volume_eV": 0.45, "log_moment_slope_with_log_volume": 0.22, "hydrostatic_bulk_modulus_GPa": 14.6}, "structure": {"cell": {"a": 8.249, "c": 19.347}, "sites": [["Cs", "2b", 0, 0, 0.25], ["Cs", "4f", "1/3", "2/3", 0.0713], ["Nb", "4f", "1/3", "2/3", 0.6784], ["I", "6h", 0.492, 0.984, 0.25], ["I", "12k", 0.1716, 0.3432, 0.5919]], "relaxed_in": "r²SCAN+rVV10", "starting_structure": "a calculated one from the Materials Project"}, "ground_state": {"method": "r²SCAN+rVV10", "program": "dft", "energy_above_hull_meV_per_atom": 0, "band_gap_eV": 0.59, "band_gap_with_spin_orbit_eV": 0.53, "magnetic_order": "antiferromagnetic"}, "notes_on_the_results": {"notes": ["With 2% less and more volume (steps of 0.02 in ln V), and the shape and atoms relaxed, in the same magnetic order, the pressure changes by +0.31 and −0.27 GPa, which is a bulk modulus of 14.6 GPa. Each 1% of volume changes a by 0.33% and c by 0.34%.", "The r²SCAN+rVV10 gap changes by −12 meV when squeezed and by +10 meV when stretched, so dE/d ln V is 0.54 eV and dE/dP is −37.2 meV per GPa.", "The least direct gap changes by −9 meV when squeezed and by +9 meV when stretched, so its dE/d ln V is 0.45 eV and its dE/dP is −31.0 meV per GPa.", "The integral of the spin density's size, which is 0.16 μB per atom, changes by −0.46% when squeezed and by +0.43% when stretched, so d ln m/d ln V is 0.22.", "A slope of under 1 eV in the volume is within the method's error, so even its sign is unsure."]}, "run_times": {"this_property": ["r²SCAN+rVV10 relaxation in a fixed cell, 6 runs (56 atoms, 24 k-points, spin-polarised): from 2.6 min (5 steps) to 4.9 min (3 steps) on 16 vCPUs, summing to 21 min.", "r²SCAN+rVV10 single point with band energies, 3 runs (56 atoms, 24 k-points, bands at 13 k-points, spin-polarised): 88 s to 3.1 min each on 16 vCPUs, summing to 6.2 min.", "Together these used 7.2 vCPU-hours."]}}